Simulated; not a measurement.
{"formula": "C14H28CoNa2O20", "space_group": "P-1", "property": "magnetic ground state among collinear orders", "method": {"name": "r²SCAN+U+rVV10 (U = 2.3 eV on Co)", "program": "dft", "known_error": "On oxides and halides with a U in our tests, it told rightly whether a magnet has a net moment or is an antiferromagnet in 158 of 184, missed measured ordered moments by 0.3 μB on average, and gave an order to 10 of 11 that really have none. Its competing phases and elements may have used one too. Put on one zero, their energies agreed within 0.13 meV per atom in nine of ten, but about one magnetic run in fifty ended in another state."}, "notes": ["The moments are spins alone, and a site's is that within a sphere whose radius is about 0.4 of its atom's shortest bond.", "In our tests on oxides, the gap in r²SCAN with a U missed measured ones by 0.5 eV on average, and was about as often too wide as too narrow."], "caution": "Some of these results are doubtful; see the notes after them.", "structure": {"cell": {"a": 6.968, "b": 8.064, "c": 10.861, "alpha": 71.93, "beta": 75.85, "gamma": 78.42}, "sites": [["Na", "2i", 0.4343, 0.9205, 0.801], ["Co", "1a", 0, 0, 0], ["H", "2i", 0.0382, 0.8347, 0.8188], ["H", "2i", 0.0956, 0.7026, 0.9549], ["H", "2i", 0.1538, 0.1572, 0.3281], ["H", "2i", 0.1773, 0.9826, 0.293], ["H", "2i", 0.173, 0.157, 0.6782], ["H", "2i", 0.1708, 0.0175, 0.6129], ["H", "2i", 0.2397, 0.5991, 0.7218], ["H", "2i", 0.2736, 0.3861, 0.0628], ["H", "2i", 0.3129, 0.1346, 1.004], ["H", "2i", 0.3347, 0.9363, 0.08], ["H", "2i", 0.341, 0.2045, 0.4417], ["H", "2i", 0.3929, 0.7361, 0.4889], ["H", "2i", 0.3727, 0.3573, 0.3063], ["H", "2i", 0.4569, 0.3593, 0.949], ["C", "2i", 0.016, 0.625, 0.1892], ["C", "2i", 0.0338, 0.4819, 0.6702], ["C", "2i", 0.0455, 0.5381, 0.4329], ["C", "2i", 0.1829, 0.5849, 0.6417], ["C", "2i", 0.2105, 0.6317, 0.4082], ["C", "2i", 0.27, 0.661, 0.5107], ["C", "2i", 0.3408, 0.6862, 0.2746], ["O", "2i", 0.0057, 0.2091, 0.8263], ["O", "2i", 0.0601, 0.5516, 0.0984], ["O", "2i", 0.0758, 0.0803, 0.3116], ["O", "2i", 0.1178, 0.8168, 0.8872], ["O", "2i", 0.2611, 0.0916, 0.6188], ["O", "2i", 0.2891, 0.0184, 1.0009], ["O", "2i", 0.3695, 0.23, 0.3455], ["O", "2i", 0.3854, 0.8415, 0.2346], ["O", "2i", 0.3844, 0.3, 0.0369], ["O", "2i", 0.4038, 0.5723, 0.2119]], "relaxed_in": "r²SCAN+U+rVV10 (U = 2.3 eV on Co)", "starting_structure": "a measured one from the Crystallography Open Database"}, "values": {"magnetic_order": "ferromagnetic", "kind_of_order_is_decided_in_this_method": false, "net_moment_μB_per_formula_unit": 3.0, "magnetisation_T": 0.063, "site_moments_μB": {"Co": 2.62}, "list_of_orders": [{"order": "spins opposed in all of the Co–Co pairs at 6.97 Å, all at 8.06 Å and none at 10.86 Å", "energy_meV_per_magnetic_atom": -0.4}, {"order": "spins opposed in all of the Co–Co pairs at 6.97 Å, all at 8.06 Å and all at 10.86 Å", "energy_meV_per_magnetic_atom": -0.4}, {"order": "spins opposed in all of the Co–Co pairs at 6.97 Å, none at 8.06 Å and all at 10.86 Å", "energy_meV_per_magnetic_atom": -0.4}, {"order": "spins opposed in all of the Co–Co pairs at 6.97 Å, none at 8.06 Å and none at 10.86 Å", "energy_meV_per_magnetic_atom": -0.4}, {"order": "parallel spins", "energy_meV_per_magnetic_atom": 0}]}, "ground_state": {"method": "r²SCAN+U+rVV10", "program": "dft", "energy_above_hull_meV_per_atom": 73}, "notes_on_the_results": {"notes": ["By their coarse meshes of k-points, the list's energies can be several meV off.", "The lowest orders that were compared lie within 1 meV per magnetic atom of each other, so in this method the crystal would order only below about 10 K, if at all, unless other pairs of spins couple more strongly.", "The magnetic order is undecided, since the lowest states are too close to rank with confidence. One of them has opposed spins and no net moment, and the values are for another.", "No state is clearly lower than this one, of those found from nine collinear starts. The list's distances and energies, per Co, are from rougher runs with fewer k-points, on the structure relaxed from parallel spins. With the full k-points, and relaxed only where that promised a gain, the best other state lies 0.4 meV per Co lower. That is so slight that parallel spins are shown by convention. The list leaves out further states, from 0.0 up.", "The electrons with a U may settle in several states, and this is the lowest that a search found in this cell."]}}